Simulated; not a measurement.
{"formula": "NiCu2Zn", "space_group": "P4/mmm", "property": "phonon spectrum", "method": {"name": "harmonic phonons by finite displacements in r²SCAN", "program": "The DFT code for the forces and phonopy 4.13 for the interpolation, with our own scripts for the force constants and sums", "known_error": "In our tests on crystals that r²SCAN makes metals without moments, the entropy at 298 K was typically 2% from the measured one and at worst 13% too low (13 crystals), the highest optical frequency at Γ, without any longitudinal shift, typically 4% and at worst 14% (14), and the zone's boundary wasn't tested."}, "notes": ["The force constants are from frozen waves at 10 distinct wavevectors, on a superlattice that is at least 12 Å across.", "The electrons are smeared by 0.15 eV, which weakens any anomaly that comes from the Fermi surface.", "The sums over the modes are given whether or not the crystal survives to each temperature, and leave out anharmonicity, thermal expansion and the electrons' part.", "The k-points can move a metal's low modes far: in our tests a denser mesh raised one by half in one metal, and made a large imaginary one real in another.", "An instability that the Fermi surface causes between the calculated wavevectors could be missed, as could a weak one to a uniform strain.", "The Debye temperature is that of a Debye spectrum with the same mean frequency, and can lie far from the usual one, which rests on the sound waves.", "The dispersion's lines are in the reciprocal axes of the conventional cell, and run from Γ up to the wave that doubles the primitive cell. A point with * is interpolated, which is least sure for the lowest branches, and can make a real mode imaginary."], "values": {"has_imaginary_modes": false, "highest_frequency_cm-1": 268, "optical_frequencies_at_gamma_cm-1": [169, 169, 176, 184, 204, 204, 258, 261, 261], "frequencies_at_zone_boundary_cm-1": {"A": [107, 109, 109, 119, 128, 132, 132, 139, 261, 265, 265, 268], "M": [109, 119, 120, 120, 174, 174, 176, 187, 235, 237, 237, 237], "R": [125, 129, 132, 133, 179, 182, 184, 191, 224, 227, 230, 232], "Z": [126, 126, 127, 127, 174, 184, 191, 196, 227, 227, 229, 229], "X": [130, 130, 140, 141, 178, 185, 192, 201, 218, 218, 221, 221]}, "dispersion_cm-1": {"(ζ, 0, 0)": {"ζ = 0": [0, 0, 0, 169, 169, 176, 184, 204, 204, 258, 261, 261], "ζ = 1/8*": [39, 43, 56, 169, 171, 174, 185, 200, 201, 255, 257, 257], "ζ = 1/4*": [74, 82, 109, 167, 172, 174, 191, 194, 196, 246, 247, 249], "ζ = 3/8*": [104, 114, 151, 156, 163, 176, 189, 203, 204, 227, 234, 236], "ζ = 1/2": [130, 130, 140, 141, 178, 185, 192, 201, 218, 218, 221, 221]}, "(ζ, ζ, 0)": {"ζ = 0": [0, 0, 0, 169, 169, 176, 184, 204, 204, 258, 261, 261], "ζ = 1/8*": [34, 55, 92, 163, 175, 178, 184, 196, 200, 252, 255, 255], "ζ = 1/4": [61, 104, 152, 165, 174, 174, 175, 183, 210, 236, 244, 245], "ζ = 3/8*": [87, 131, 142, 142, 145, 174, 182, 211, 214, 232, 238, 239], "ζ = 1/2": [109, 119, 120, 120, 174, 174, 176, 187, 235, 237, 237, 237]}, "(0, 0, ζ)": {"ζ = 0": [0, 0, 0, 169, 169, 176, 184, 204, 204, 258, 261, 261], "ζ = 1/8*": [36, 36, 55, 167, 167, 175, 185, 204, 204, 255, 258, 258], "ζ = 1/4*": [69, 69, 107, 161, 161, 175, 185, 208, 208, 244, 251, 251], "ζ = 3/8*": [100, 100, 148, 148, 154, 175, 184, 216, 216, 224, 240, 240], "ζ = 1/2": [126, 126, 127, 127, 174, 184, 191, 196, 227, 227, 229, 229]}}, "density_of_states": {"bin_width_cm-1": 20, "percent_of_modes": [0, 0, 1, 2, 3, 7, 11, 14, 16, 10, 9, 12, 15, 1]}, "mean_frequency_cm-1": 178, "mean_frequency_by_element_cm-1": {"Ni": 185, "Cu": 176, "Zn": 175}, "debye_temperature_of_the_mean_frequency_K": 341, "widest_gap_cm-1": 0, "zero_point_energy_meV_per_atom": 33.1, "vibrational_free_energy_meV_per_atom": {"50 K": 33, "100 K": 30, "200 K": 14, "298 K": -13, "600 K": -139, "1000 K": -364}, "vibrational_entropy_J_per_K_mol_atoms": {"50 K": 1.9, "100 K": 8.8, "200 K": 21.8, "298 K": 30.8, "600 K": 47.6, "1000 K": 60.2}, "isochoric_heat_capacity_J_per_K_mol_atoms": {"50 K": 5.2, "100 K": 14.9, "200 K": 21.6, "298 K": 23.4, "600 K": 24.5, "1000 K": 24.8}, "isochoric_specific_heat_at_298_K_J_per_g_K": 0.372, "mean_on_site_force_constant_N_per_m": {"Ni": 126, "Cu": 125, "Zn": 128}, "rms_displacement_along_one_axis_at_298_K_Å": {"Ni": 0.075, "Cu": 0.076, "Zn": 0.075}, "rms_displacement_along_one_axis_at_0_K_Å": {"Ni": 0.042, "Cu": 0.041, "Zn": 0.041}, "rms_displacement_by_axis_at_298_K_Å": {"Ni": {"c": 0.074, "perpendicular to c": 0.075}, "Cu": {"c": 0.076, "perpendicular to c": 0.076}, "Zn": {"c": 0.074, "perpendicular to c": 0.076}}}, "structure": {"cell": {"a": 3.543, "c": 3.665}, "sites": [["Ni", "1a", 0, 0, 0], ["Cu", "2e", 0, 0.5, 0.5], ["Zn", "1c", 0.5, 0.5, 0]], "relaxed_in": "r²SCAN", "starting_structure": "a measured one from the Crystallography Open Database"}, "ground_state": {"method": "r²SCAN", "program": "dft", "energy_above_hull_meV_per_atom": 6, "magnetic_order": "none"}, "notes_on_the_results": {"notes": ["The zone's boundary is listed only where a wave doubles the cell. The softest mode there has 100% of its kinetic energy on Cu, and moves the atoms mostly perpendicular to c. Cu moves furthest.", "The spectrum has no gap wider than 6 cm⁻¹."]}, "run_times": {"this_property": ["r²SCAN single point (4 atoms, 3,072 k-points): 23 s on 4 vCPUs (AMD EPYC).", "r²SCAN single point, 27 runs: from 22 s (4 atoms, 3,072 k-points) to 1.8 min (16 atoms, 768 k-points) on 16 vCPUs (AMD EPYC), summing to 29 min.", "phonopy, phonon spectrum and thermal properties from given force constants (4 atoms): 2 s on 4 vCPUs (AMD EPYC).", "phonopy, phonon density of states from given force constants (4 atoms): 2 s on 4 vCPUs (AMD EPYC).", "phonopy, phonon dispersion from given force constants (4 atoms): 1 s on 4 vCPUs (AMD EPYC).", "Together these used 7.8 vCPU-hours."]}}